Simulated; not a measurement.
{"formula": "YPd4Zn8", "space_group": "I4/mmm", "property": "optical response and colour of a metal", "method": {"name": "r²SCAN", "program": "dft", "known_error": "In our tests on 21 metals, its reflectance near 633 nm missed the measured one by 4 percentage points in the median, but by 19 to 28 in copper, TiN and AuAl₂, and in an earlier test by 38 in VN."}, "notes": ["The spectrum is that of independent particles, without local fields or spin–orbit coupling. The free electrons' damping isn't calculated, but taken as 0.1 eV. The transitions between bands are smeared by 0.1 eV, and their lifetimes, which would smooth peaks and dips, are left out.", "A reflectance is a flat surface's at normal incidence, and the colour is that of its mirror reflection in daylight. They and ε are means over polarisations. The film is free-standing and has that mean ε, and the sunlight is AM1.5G. The sphere is far smaller than the wavelength, and a value for a range is a mean over photon energy. The dip is the lowest clear local minimum from 390 to 750 nm, and its place is only rough.", "The lowest plasmon is taken as the first energy at which ε₁ rises through zero with an ε₂ under 2, or under 5 if that zero is sharp. The strongest peak of energy loss can lie far higher. Over 8 eV ε₁ often grazes zero, so the plasmon can be many eV wide, and another zero could have counted. Its energy hasn't been tested against measurement."], "values": {"unscreened_plasma_energy_of_free_electrons_eV": 5.53, "least_unscreened_plasma_energy_over_polarisations_eV": 4.12, "polarisation_of_plasmon_and_onset": "across c", "lowest_plasmon_eV": 12.64, "interband_onset_eV": null, "reflectance_percent": {"450 nm": 52, "550 nm": 63, "633 nm": 70, "650 nm": 71}, "permittivity_at_633_nm": {"ε1": -10, "ε2": 9.2}, "dip_in_reflectance": {"wavelength_nm": 400, "reflectance_percent": 40}, "interband_ε2": {"0.5 eV": 89, "0.75 eV": 52, "1 eV": 39, "1.25 eV": 21, "1.5 eV": 14, "2 eV": 8.8, "3 eV": 8.0, "5 eV": 6.1}, "plasmonic_quality_−ε1/ε2_at_633_nm": 1.1, "colour_CIELAB": {"L*": 84, "a*": 0, "b*": 10, "C*": 10}, "sunlight_absorbed_by_an_opaque_piece_percent": 29, "daylight_through_a_10_nm_film_percent": 40, "width_of_hyperbolic_range_eV": 0.0, "absorption_of_a_small_sphere_in_water_um2_per_um3": {"400 to 700 nm": 26, "700 to 1350 nm": 3.3}, "mean_interband_ε2_from_800_to_2500_nm": 38}, "structure": {"cell": {"a": 8.675, "c": 5.417}, "sites": [["Y", "2a", 0, 0, 0], ["Pd", "8f", 0.25, 0.25, 0.25], ["Zn", "8i", 0.3484, 0, 0], ["Zn", "8j", 0.2822, 0.5, 0]], "relaxed_in": "r²SCAN", "starting_structure": "a calculated one from the Alexandria database"}, "ground_state": {"method": "r²SCAN", "program": "dft", "energy_above_hull_meV_per_atom": 59, "magnetic_order": "none"}, "notes_on_the_results": {"notes": ["The free electrons' plasma energy is 5.53 eV (6.1 across c and 4.1 along c). The plasmon is given for light polarised across c, where the crystal conducts best. With the transitions between bands, the lowest plasmon lies at 12.64 eV, where that polarisation's ε₁ rises through zero and ε₂, with the free electrons' part, is 1.3.", "Up to 8 eV, the mean ε₂ of the transitions between bands has a local peak of 11 at 3.5 eV. For light polarised across c, the ε₂ of the transitions between bands is already over 1 at 0.3 eV, the lowest energy that is looked at, so no onset is given. A clear window, in which it stays under 1 just above the plasmon, is looked for only where the plasmon lies under 5 eV.", "At 633 nm, by axis, ε is −15 + 7.8i across c and −1.8 + 12i along c. Depending on the polarisation, it reflects 80% across c and 49% along c, a contrast of 31 points.", "Between 0.5 and 5 eV, a small sphere of it in water absorbs with its most prominent peak at 2.84 eV, where its cross-section for each volume is 45 μm² per μm³ and ε is −3.5 + 5.4i for the polarisation that absorbs most. By 5 eV that cross-section has risen further, to 85. The sphere's plasmon needs ε₁ near −3.5 and a small ε₂.", "From 2.08 eV to 3.42 eV, ε₁ is negative for one polarisation and positive for another. But to count as hyperbolic it has to be larger in size than ε₂ in both, and no such range is 0.05 eV wide. Within that stretch it comes nearest at 3.06 eV, where ε is −1.1 + 6.4i across c and 2.2 + 13i along c."]}, "run_times": {"this_property": ["r²SCAN single point with independent-particle optics (13 atoms, 320 k-points, 80-point k-mesh for the optics, 179 bands, k·p interpolation between the k-points): 80 s on 4 vCPUs (Intel Xeon)."]}}